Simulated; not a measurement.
{"formula": "La2Ru2GaSn", "space_group": "Cm", "property": "Bader charges", "method": {"name": "r²SCAN, with Bader's analysis of the density", "program": "our DFT code", "known_error": "In our tests on over 100 crystals, our DFT code's and VASP's mean charges of an element differed by 0.01 e in the median, and by about 0.3 e at most, in perchlorates, where our DFT code's match a calculation with all the electrons."}, "notes": ["Sites are numbered by element in the order of the structure's list, and are given only where an element's atoms differ by 0.05 e or more.", "A Bader charge is not an oxidation state: in a salt it's usually smaller, and in an alloy it also counts how the atoms share the space.", "Our own script averages the atoms' charges, and gives any maximum of the density on a bond between two like atoms of a non-metal or metalloid to those atoms.", "Electrons between the atoms, as in an electride, count as an atom's unless the density has a maximum there.", "The values leave out spin–orbit coupling."], "values": {"mean_charges_e": {"La": 1.26, "Ru": -0.97, "Ga": -0.19, "Sn": -0.38}, "charges_of_unlike_sites_e": {"La1": 1.29, "La2": 1.23}, "mean_basin_volumes_Å3": {"La": 22.7, "Ru": 22.1, "Ga": 20.6, "Sn": 27.1}}, "structure": {"cell": {"a": 11.628, "b": 4.775, "c": 5.125, "beta": 105.2}, "sites": [["La", "2a", 0, 0, 0], ["La", "2a", 0.254, 0, 0.6576], ["Ru", "2a", 0.3088, 0, 0.1692], ["Ru", "2a", 0.9329, 0, 0.4683], ["Ga", "2a", 0.7217, 0, 0.1601], ["Sn", "2a", 0.5381, 0, 0.4997]], "relaxed_in": "r²SCAN", "starting_structure": "a calculated one from the Open Quantum Materials Database"}, "ground_state": {"method": "r²SCAN", "program": "our DFT code", "energy_above_hull_meV_per_atom": 36, "magnetic_order": "none"}, "run_times": {"this_property": ["Our DFT code, r²SCAN single point with Bader charges (6 atoms, 750 k-points): 51 s on 4 vCPUs (AMD EPYC)."]}}